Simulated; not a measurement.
{"formula": "CaZnGa3", "space_group": "I-4m2", "property": "relaxed structure and formation energy", "method": {"name": "r²SCAN", "program": "dft", "known_error": "On alloys and other crystals with few anions or none in our tests, it missed measured formation enthalpies by 0.05 eV per atom and volumes by 1.5% on average. Its competing phases and elements may have used any of our builds. Put on one zero, their energies agreed within 0.13 meV per atom in nine of ten, but about one magnetic run in fifty ended in another state."}, "notes": ["A learned potential took the relaxation's first steps, and DFT finished it. No distortion of lower symmetry was looked for, except any that an order of spins or orbitals brings, so the crystal may be unstable against one.", "The hull is built from a list of measured and predicted phases of these elements, in the same method. Most of those were relaxed by a learned potential and then loosely by DFT, which in a few left the potential's cell as it was.", "The states at the Fermi level are averaged over about 0.1 eV.", "A label such as Ga1 counts that element's sites, in the structure's order.", "The formation energy is relative to fcc Ca, hcp Zn and α-Ga.", "Our list of phases has no other structure of this formula, so none was compared."], "structure": {"cell": {"a": 4.173, "c": 10.936}, "sites": [["Ca", "2a", 0, 0, 0], ["Zn", "2c", 0, 0.5, 0.25], ["Ga", "2d", 0, 0.5, 0.75], ["Ga", "4e", 0, 0, 0.3874]], "relaxed_in": "r²SCAN", "before_relaxation": {"source": "a calculated one from the Alexandria database", "space_group": "I-4m2", "cell": {"a": 4.236, "c": 11.024}, "sites": [["Ca", "2a", 0, 0, 0], ["Zn", "2c", 0, 0.5, 0.25], ["Ga", "2d", 0, 0.5, 0.75], ["Ga", "4e", 0, 0, 0.3875]]}}, "values": {"formation_energy_eV_per_atom": -0.438, "energy_above_hull_meV_per_atom": 0, "cohesive_energy_eV_per_atom": 2.85, "band_gap_eV": 0.0, "states_at_fermi_level_per_eV_per_atom": 0.19, "unenhanced_sommerfeld_coefficient_mJ_per_K2_per_mol_of_atoms": 0.45, "density_g_per_cm3": 5.49, "volume_Å3_per_atom": 19.05, "magnetic_order": "none", "dimensions_of_bonding": 3, "is_polar": false, "nearest_neighbours_Å": {"Ga–Ga": 2.46, "Zn–Ga": 2.57, "Ca–Ga": 3.2}, "neighbours": {"Ca": "12 Ga (8 at 3.20 and 4 at 3.44 Å) and 4 Zn at 3.44 Å", "Zn": "8 Ga (4 at 2.57 and 4 at 2.95 Å) and 4 Ca at 3.44 Å [distorted cuboctahedron]", "Ga1": "4 Ga at 2.57 Å, 4 Zn at 2.95 Å and 4 Ca at 3.44 Å [distorted cuboctahedron]", "Ga2": "3 Ga (1 at 2.46 and 2 at 2.57 Å), 2 Zn at 2.57 Å and 4 Ca at 3.20 Å"}, "lowest_mixture_of_other_formulas": [{"formula": "Ca2ZnGa7", "space_group": "P-4m2", "share_of_atoms": 0.667, "formation_energy_eV_per_atom": -0.428, "structure_is_from": "Alexandria"}, {"formula": "CaZn2Ga2", "space_group": "I4/mmm", "share_of_atoms": 0.333, "formation_energy_eV_per_atom": -0.409, "structure_is_from": "Alexandria"}], "energy_above_that_mixture_meV_per_atom": -16}, "notes_on_the_results": {"notes": ["The relaxed crystal is itself among the listed phases, one from Alexandria.", "No moments survive from a start with parallel spins."]}, "run_times": {"relaxation_and_ground_state": ["The learned potential PET-MAD, first guess at the structure, which DFT may not use (5 atoms): 10 s on 4 vCPUs (AMD EPYC).", "r²SCAN single point, 4 runs (5 atoms): from 5 s (400 k-points, light settings) to 9 s (864 k-points) on 4 vCPUs (Intel Xeon 6975P-C), summing to 28 s.", "r²SCAN relaxation, 2 runs (5 atoms): 13 s (400 k-points, 6 steps) and 18 s (864 k-points, 5 steps) on 4 vCPUs.", "r²SCAN single point with band energies (5 atoms, 512 k-points, bands at 187 k-points): 26 s on 4 vCPUs (Intel Xeon Platinum 8259CL).", "Together these used 6.3 vCPU-minutes."]}}